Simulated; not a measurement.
{"fragment": "Ni(PF3)4", "formula": "NiP4F12", "face": "NiAl(110)", "about": "Part of a network of reactions for the thermal atomic layer deposition of NiAl on itself. The slab was cut from the crystal at rev-vdW-DF2's lattice (a = 2.881 Å), and is 6.2 Å thick, with its lowest 50% of atoms held and Al and Ni outermost. In rev-vdW-DF2 it had the lowest surface energy of 8 endings of 5 low-index faces that aren't polar, each in its smallest cell, at chemical potentials midway between those of the film's equilibria with its two neighbouring solids. In rev-vdW-DF2's tests of this slab with Cl, CO and an adatom, a finer k-mesh than the energies' moved an energy of adsorption by up to 0.02 eV (1.2%), a wider cell (where the site was the same) by 0.01 eV (1.1%), and more held layers by 0.04 eV (2.9%), where the percentages are of those energies' mean size.", "method": "Plane-wave PAW DFT. rev-vdW-DF2 made the structures and vibrations, from starts that learned potentials proposed, and r²SCAN+rVV10, optB88-vdW and RPBE are single points on those structures. optB88-vdW is close kin to rev-vdW-DF2, so their agreement shows little, and RPBE has no dispersion, so it binds large fragments too weakly. A star marks what is adsorbed. Each fragment is alone in its cell on a clean face, where a film that grows is crowded and rough. Energies are electronic, with no zero-point energy unless they say so. The slab is Al56Ni56, with its lowest 56 atoms held, in a cell of 1.64 nm² by 27.5 Å, with a dipole correction. Its k-mesh is 2×2 shifted for structures and 3×3 for energies, which are extrapolated from a Gaussian smearing of 0.2 eV. Each energy had a search for lower electronic states. rev-vdW-DF2's also tested for a magnet, and the other methods have spin only where it found one. Free molecules and solids were relaxed in rev-vdW-DF2 too, in cells and meshes of their own, and each method has one cutoff for them and the slab. Atoms count as bonded within 1.22 times the sum of their covalent radii plus 0.1 Å, and hollows of different stacking aren't told apart. Wavenumbers are with the slab held still, so by the reduced mass the stretch of a bond to one of its atoms is too low, by up to about half where that atom is much the lighter.", "search": "The learned potential PET-MAD relaxed 112 starts, which were made by bringing the free molecule down onto the face, so a form that lies behind a barrier isn't among them. It then tried 96 changes to the lowest. Another learned potential relaxed 144 more starts. DFT relaxed 4 of the proposed structures. Its metal stayed off the slab. ", "known_errors": ["Against 9 binding energies of H, O and small molecules on Ru, Rh and Ir, derived from measurements, the mean absolute error was 0.33 eV (29% of the mean size) in rev-vdW-DF2, 0.49 (43%) in r²SCAN+rVV10, 0.33 (29%) in optB88-vdW and 0.29 (25%) in RPBE. In rev-vdW-DF2, all of them were too strong. RPBE's error is mostly that of NH₃ and two alkanes, which it binds too weakly or not at all. In rev-vdW-DF2, 7 differences between them of over 0.2 eV (0.61 on average) were 25% off, and 100% had the right sign. So rev-vdW-DF2 missed our pass mark (0.2 eV and 25%, with differences under 50% off and 85% right in sign). Trends between faces are barely tested. No measured case had a halogen, a precursor or a large ligand, or was on Mo or a compound.", "In all 26 whole reactions that were checked against tabulated enthalpies (of metal halides, carbonyls and RuO₄), all four methods put the way from the gaseous precursor to the film too far uphill, by a mean 1.6 to 1.9 eV a molecule (47% to 57% of the mean size). Their spread doesn't show this error, and how it's shared among the steps is unknown.", "A random 75 early fragments were searched again, about three times as hard and from another seed. In rev-vdW-DF2 that found a state over 0.1 eV lower (3% of a mean formation energy) in 6 of them, by at most 0.8 eV. The larger ones among them had had about 50 to 65 starts on PET-MAD, where later ones have 112."], "adsorption_energy_eV": {"reaction": "Ni(PF3)4(g) → Ni(PF3)4*", "rev-vdW-DF2": -0.45, "r²SCAN+rVV10": -0.52, "optB88-vdW": -0.63, "RPBE": 0.18, "range": "0.81 eV, 182% of their mean size (0.18 eV without RPBE)", "signs": "differ, but only by RPBE's"}, "formation_energy_eV": {"reaction": "Ni(solid) + 12 HF(g) + 4 PH3(g) → Ni(PF3)4* + 12 H2(g)", "rev-vdW-DF2": -7.96, "r²SCAN+rVV10": -8.75, "optB88-vdW": -8.69, "RPBE": -5.33, "range": "3.42 eV, 45% of their mean size (0.79 eV without RPBE)", "signs": "agree"}, "desorption": {"about": "Whole, by detailed balance with an ideal gas, assuming that every collision sticks with no barrier, on 15 sites a nm². It may react sooner. The adsorbate's atoms vibrate harmonically on a rigid slab, with imaginary modes and those under 50 cm⁻¹ raised to that, which understates the entropy of what is loosely bound.", "°C": [200, 300, 400], "rev-vdW-DF2_zero_point_change_on_adsorbing_eV": 0.01, "free_energy_of_adsorption_at_10_Pa_eV": {"rev-vdW-DF2": [0.87, 1.13, 1.39], "r²SCAN+rVV10": [0.8, 1.06, 1.32], "optB88-vdW": [0.69, 0.95, 1.21]}, "log10_rate_constant_per_s": {"rev-vdW-DF2": [12.9, 13.5, 13.9], "r²SCAN+rVV10": [12.1, 12.9, 13.4], "optB88-vdW": [10.9, 11.9, 12.6], "range": [2.0, 1.6, 1.3]}, "unbound_at_this_structure_or_too_weakly_bound_for_a_rate_in": ["RPBE"]}, "in_rev-vdW-DF2": {"bonded": "no bond to the slab", "bonds_to_the_slab_Å": "none, and the nearest contact is 3.34 Å", "own_bonds_Å": {"Ni1–P3": 2.1, "F2–P3": 1.58, "P3–F4": 1.58, "P3–F5": 1.58, "Ni1–P7": 2.1, "F6–P7": 1.58, "P7–F8": 1.58, "P7–F9": 1.58, "Ni1–P11": 2.1, "F10–P11": 1.58, "P11–F12": 1.58, "P11–F13": 1.58, "Ni1–P15": 2.1, "F14–P15": 1.58, "P15–F16": 1.58, "P15–F17": 1.58}, "bader_charge_e": -0.12, "bader_charges_e": {"Ni1": -0.01, "F2": -0.79, "P3": 2.39, "F4": -0.79, "F5": -0.79, "F6": -0.79, "P7": 2.36, "F8": -0.81, "F9": -0.81, "F10": -0.79, "P11": 2.36, "F12": -0.81, "F13": -0.81, "F14": -0.81, "P15": 2.37, "F16": -0.79, "F17": -0.81}, "work_function_eV": {"clean": 4.87, "with_it": 4.81}, "largest_move_of_a_slab_atom_Å": 0.01, "wavenumbers_cm-1": "1 3 12 18 21 22 22 33 35 37 48 50 60 61 61 153 154 155 189 201 204 204 204 205 314 316 316 335 335 341 353 354 358 361 362 481 481 485 497 791 793 805 812 816 817 830 834 842 842 846 896", "structure_Å": "Ni1 0.00 0.00 4.91; F2 0.69 1.18 7.78; P3 0.01 -0.01 7.01; F4 -1.37 -0.03 7.78; F5 0.70 -1.20 7.77; F6 -1.61 2.69 5.37; P7 -1.03 1.71 4.28; F8 -2.34 1.56 3.41; F9 -0.30 2.79 3.39; F10 3.13 0.01 5.35; P11 1.99 0.05 4.26; F12 2.55 -1.10 3.33; F13 2.53 1.28 3.44; F14 -2.29 -1.64 3.41; P15 -0.97 -1.74 4.26; F16 -1.50 -2.75 5.35; F17 -0.20 -2.79 3.36"}, "run_times": ["a search for a fragment's poses with the learned potential PET-MAD (129 atoms): 762 s on 16 vCPUs (AMD EPYC).", "relaxations with a learned potential, and not DFT (129 atoms): 18 s on one shared H100.", "rev-vdW-DF2 relaxation of a slab, 5 runs (112 to 129 atoms): 39 to 632 s each on 16 vCPUs (AMD EPYC).", "rev-vdW-DF2 single point on a slab, with a search for lower electronic states, 3 runs (112 to 129 atoms): 33 to 593 s each on 16 vCPUs (AMD EPYC).", "r²SCAN+rVV10 single point on a slab, with a search for lower electronic states, 2 runs (112 to 129 atoms): 213 to 546 s each on 16 vCPUs (AMD EPYC).", "optB88-vdW single point on a slab, with a search for lower electronic states, 2 runs (112 to 129 atoms): 73 to 128 s each on 16 vCPUs (AMD EPYC).", "RPBE single point on a slab, with a search for lower electronic states, 2 runs (112 to 129 atoms): 48 to 134 s each on 16 vCPUs (AMD EPYC).", "rev-vdW-DF2 force constants of an adsorbate by finite differences in the DFT code, 3 runs (129 atoms): 1,086 to 1,449 s each on 16 vCPUs (AMD EPYC)."]}